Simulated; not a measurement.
{"formula": "Cu2InSeS2", "space_group": "Cc", "property": "surface energy and work function", "of": {"face": "(0 1 0)", "terminations": ["CuS, with CuS at 0.35 Å beneath it as cut", "InSe, with CuS at 0.17 Å beneath it as cut"]}, "method": {"name": "r²SCAN on a slab", "program": "dft", "known_error": "In our r²SCAN tests, work functions were 0.2 eV too low on average and up to 0.7 (37 faces of 16 crystals), and five elements' mean surface energies within 21% of measurement; compounds' are untested."}, "notes": ["The surface stress is rough: in our test on one face of a metal, it went from 0.8 to 1.9 N/m with the mesh and the thickness.", "The cut breaks 4.7 Cu–S (2.27 to 2.28 Å), 2.3 Cu–Se (2.44 Å) and 2.3 In–S (2.47 Å) bonds per nm², for the two new faces together.", "The slab's two sides differ, so its energy and stress are their means, and any pair of numbers is in the order of the terminations.", "The slab is bare and stoichiometric. A learned potential (PET-OMat) chose its cut and starting positions, from which r²SCAN relaxed it, with its middle held. A reconstruction may have been missed, and no other thickness was tried."], "values": {"mean_surface_energy_J_per_m2": 0.5, "work_function_eV": [5.73, 5.18], "mean_tensile_surface_stress_averaged_over_directions_N_per_m": -0.1, "outer_atoms_move_out_from_slab_middle_A": [{"S": 0.03, "Cu": -0.52}, {"In": -0.49, "Se": 0.14}]}, "structure": {"cell": {"a": 6.768, "b": 11.642, "c": 6.7, "beta": 109.25}, "sites": [["Cu", "4a", 0, 0.08, 0], ["Cu", "4a", 0.0382, 0.2371, 0.504], ["In", "4a", 0.0371, 0.4038, 0.0251], ["Se", "4a", 0.3832, 0.0958, 0.115], ["S", "4a", 0.3897, 0.2669, 0.6448], ["S", "4a", 0.4232, 0.417, 0.1442]], "relaxed_in": "r²SCAN", "starting_structure": "a calculated one from the Open Quantum Materials Database", "slab": {"atoms": 24, "thickness_A": 11.6, "surface_cell": {"a": 6.7, "b": 6.77, "gamma": 70.8}}}, "ground_state": {"method": "r²SCAN", "program": "dft", "energy_above_hull_meV_per_atom": 5, "magnetic_order": "none"}, "notes_on_the_results": {"notes": ["Another cut of this face gives 0.54 J/m²."]}, "run_times": {"this_property": ["The learned potential PET-OMat, first guess at the structure, which DFT may not use (12 atoms): 12 s on 4 vCPUs (Intel Xeon).", "The learned potential PET-OMat, screening and relaxations of candidate slabs, 3 runs (at most 112 atoms): from 71 s (1 face) to 6.8 min (14 faces) on 16 vCPUs (AMD EPYC), summing to 9.8 min.", "r²SCAN relaxation in a fixed cell, 6 runs (cell with vacuum): from 38 s (24 atoms, 36 k-points, 5 steps) to 2.5 min (48 atoms, 20 k-points, 9 steps) on 16 vCPUs (AMD EPYC), summing to 6.2 min.", "r²SCAN single point, 10 runs: from 30 s (12 atoms, 891 k-points) to 5.0 min (48 atoms, 42 k-points, cell with vacuum) on 16 vCPUs, summing to 16 min.", "Together these used 8.5 vCPU-hours.", "These runs were for 6 cuts of its faces together."]}}